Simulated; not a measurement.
{"formula": "CaIrO4", "space_group": "P2_1", "property": "electric field gradients and quadrupole couplings", "method": {"name": "r²SCAN", "program": "our DFT code", "known_error": "In our tests on 74 crystals, none a known magnet or with a U, 83 quadrupole couplings lay typically 10% from the measured ones, but small ones can be far off, and in four salts with nearly degenerate d orbitals Fe's Mössbauer splittings were mostly 1.6 to 3 times too large."}, "notes": ["The gradients are for atoms at rest. Vzz is the tensor's principal value of largest size. A coupling is the size of eQVzz/h, for the isotope's tabulated quadrupole moment Q (Stone, IAEA, INDC(NDS)-0833, 2021). A site's number counts its element's sites in the structure's order. The gradients are calculated with harder PAW data than usual, which can change the gradients at elements other than Ir by about a tenth.", "Spin–orbit coupling is left out, which can move the gradients at and beside Ir. In our tests it moved some heavy elements' by next to nothing, and Bi's in Bi₂Se₃ by over half.", "The gradient at Ir is less sure than the known error says. In our repeats of gradients over 0.3 × 10²¹ V/m² that passed our other checks, our DFT code's and VASP's sizes differed by over a quarter at 17 of 48 sites of Ni and 12 of 44 of Ir, against 4% of all others.", "The gradients are those of the magnetic state, whose order, uneven filling of the orbitals or slight distortion can give a site a gradient or an asymmetry that the structure's symmetry forbids. Where it makes a site's atoms differ, the largest is given. An NQR line leaves out the hyperfine field of that order, which would split it.", "The remaining notes are on the crystal's structure and ground state.", "Without a U, r²SCAN can turn an insulating oxide or halide with moments into a metal.", "The magnetic orders were compared without spin–orbit coupling, which is strong on Ir, and can change which is lowest.", "r²SCAN can give a metal moments that are too large, or that the real one lacks, and can choose the wrong order."], "caution": "Some of these results are doubtful; see the notes after them.", "structure": {"cell": {"a": 5.324, "b": 4.898, "c": 5.753, "beta": 101.96}, "sites": [["Ca", "2a", 0.2466, 0, 0.0677], ["Ir", "2a", 0.2475, 0.5602, 0.5005], ["O", "2a", 0.0219, 0.87, 0.382], ["O", "2a", 0.1437, 0.4235, 0.191], ["O", "2a", 0.3536, 0.7079, 0.8014], ["O", "2a", 0.4805, 0.2564, 0.616]], "relaxed_in": "r²SCAN", "starting_structure": "a calculated one from the Alexandria database"}, "values": {"sites": {"Ca": {"Vzz_1e21_V_per_m2": 4.5, "asymmetry": 0.55, "isotope": "43Ca", "quadrupole_coupling_size_MHz": 4.44, "highest_NQR_line_MHz": 0.922}, "O1": {"Vzz_1e21_V_per_m2": 10.4, "asymmetry": 0.19, "isotope": "17O", "quadrupole_coupling_size_MHz": 6.44, "highest_NQR_line_MHz": 1.92}, "O2": {"Vzz_1e21_V_per_m2": 4.06, "asymmetry": 0.41, "isotope": "17O", "quadrupole_coupling_size_MHz": 2.51, "highest_NQR_line_MHz": 0.731}, "O3": {"Vzz_1e21_V_per_m2": 3.62, "asymmetry": 0.18, "isotope": "17O", "quadrupole_coupling_size_MHz": 2.24, "highest_NQR_line_MHz": 0.667}, "O4": {"Vzz_1e21_V_per_m2": 10.6, "asymmetry": 0.12, "isotope": "17O", "quadrupole_coupling_size_MHz": 6.55, "highest_NQR_line_MHz": 1.96}}}, "ground_state": {"method": "r²SCAN", "program": "our DFT code", "energy_above_hull_meV_per_atom": 55, "magnetic_order": "antiferromagnetic"}, "notes_on_the_results": {"notes": ["By Löwdin's projections, Ir's d orbitals hold 6.59 electrons, and dxy + dx²−y² − (dxz + dyz)/2 − dz² is +0.01, with z along the axis of Vzz. These counts move charge from anions to cations, so they compare only between sites with like neighbours, and to about 0.03 electron. A positive imbalance makes Vzz more positive, but uneven p orbitals, which aren't counted, often outweigh it.", "At Ca, O1, O2, O3 and O4, a coarser mesh of k-points may change the gradient by up to a quarter, or by 0.04 × 10²¹ V/m² where it is small.", "The remaining notes are on the crystal's structure and ground state.", "The crystal's relaxation began in space group P2_1/c with 12 atoms in the primitive cell, and didn't keep that symmetry.", "The pattern of the opposed spins is in doubt, since the order that was lowest in rougher runs seems to lack a change of structure by which the ground state gained.", "Spin–orbit coupling takes the ground state's density of states at the Fermi level from 0.14 to 0.09 per eV per atom."]}, "run_times": {"this_property": ["Our DFT code, r²SCAN single point with electric field gradients (24 atoms, 630 k-points, spin-polarised, 800 eV cutoff): 24 min on 32 vCPUs (AMD EPYC).", "Our DFT code, r²SCAN single point with electric field gradients (24 atoms, 280 k-points, spin-polarised, 800 eV cutoff): 12 min on 16 vCPUs (AMD EPYC).", "Our DFT code, r²SCAN single point (24 atoms, 280 k-points, spin-polarised): 3.0 min on 16 vCPUs (AMD EPYC).", "Together these used 17 vCPU-hours."]}}